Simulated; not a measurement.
{"formula": "TiSi2", "space_group": "Cmcm", "property": "dilute substitutional solute", "of": {"solute": "Fe"}, "method": {"name": "r²SCAN supercell, relaxed in a fixed cell and corrected for its strain", "program": "dft", "known_error": "In pure non-magnetic metals, plain r²SCAN missed 22 measured heats of solution by 0.13 eV on average and up to 0.5, 32 changes of volume by 0.6 Å³ and up to 3.8, with transition metals' the worst, and 18 bindings with a vacancy by 0.07 eV and up to 0.2, and all three heats at saturation were 0.3 to 0.7 eV too high; no compound was checked."}, "notes": ["One atom of Fe took the place of one of Si or Ti in a supercell of 54 atoms that repeats every 9.3 Å, and the atoms were relaxed in the fixed cell. Each of three unlike sites was calculated.", "No site between the atoms was calculated. Each relaxation kept its starting symmetry, so a lower form with less would have been missed. Zero-point motion and the entropy of vibrations are left out.", "An element's sites are numbered in the order in which the structure lists them."], "structure": {"cell": {"a": 3.526, "b": 13.509, "c": 3.567}, "sites": [["Ti", "4c", 0, 0.1032, 0.25], ["Si", "4c", 0, 0.4417, 0.25], ["Si", "4c", 0, 0.7503, 0.25]], "relaxed_in": "r²SCAN", "starting_structure": "a calculated one from the Materials Project"}, "values": {"replaces": "Si", "site": ["Si", "4c", 0, 0.4417, 0.25], "heat_of_solution_from_its_element_eV": 0.44, "chemical_potential_of_the_replaced_atom_for_that_heat_from_its_element_eV": -0.05, "heat_of_solution_at_saturation_eV": 1.2, "change_of_volume_Å3_per_solute_atom": 1.2, "solute_moment_μB": 2.7}, "ground_state": {"method": "r²SCAN", "program": "dft", "energy_above_hull_meV_per_atom": 0, "magnetic_order": "none"}, "notes_on_the_results": {"notes": ["Its heat of solution on Si1 is 0.44 eV, counted from ferromagnetic bcc Fe (space group Im-3m). That is for the growth of the host that favours the solute most, with a chemical potential, counted from the element at 0 K, of −0.05 eV for Si, in equilibrium with solid TiSi from the Materials Project. It would be 0.57 eV on Si2 and 1.12 eV on Ti, in the growth that favours each. At saturation the heat on Si1 is 1.20 eV, with chemical potentials, counted from the elements at 0 K, of −0.75 eV for Fe and −0.05 eV for Si, in equilibrium with solid TiSi from the Materials Project and solid FeSi₂ from the Materials Project. The higher that is, the less dissolves. r²SCAN puts the magnetic metal Fe too low in energy beside many of its compounds, so a heat that is counted from it may be some tenths of an eV too high, above all where the solute loses its moment.", "Relaxing moves the nearest atoms: 2 Si by 0.23 Å inwards on average; 6 Ti by 0.06 Å outwards on average. By the cell's stress and the host's bulk modulus, each atom of Fe would swell the crystal by 1.2 Å³, or 9% of a mean atom's volume. The Fe has a moment of 2.69 μB. A real solute's may fluctuate or be screened, which this calculation can't show, and its size and heat depend on it.", "The whole cell has a net moment of 3.3 μB."]}, "run_times": {"this_property": ["Choice of a supercell: 3 s on 16 vCPUs (AMD EPYC).", "r²SCAN single point, 9 runs: from 13 s (6 atoms, 1,800 k-points) to 4.5 min (54 atoms, 200 k-points, spin-polarised) on 16 vCPUs, summing to 15 min.", "r²SCAN relaxation in a fixed cell, 9 runs (54 atoms, 3×3×3 k-mesh): from 21 s (4 steps) to 1.9 min (spin-polarised, 6 steps) on 16 vCPUs (AMD EPYC), summing to 8.2 min.", "Together these used 6.3 vCPU-hours.", "Its runs, timed or not, include those on the perfect crystal, but not any shared ones behind its elements' energies and its competing phases."]}}